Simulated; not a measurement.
{"formula": "Pd4CuGaAs", "space_group": "P4/mmm", "property": "orbital make-up of the electronic states", "method": {"name": "r²SCAN, with Löwdin's projections of the states", "program": "our DFT code", "known_error": "In our tests on 61 crystals, our DFT code and VASP agreed within 0.05 eV on a centre and 1 point on a share nine times in ten, but another choice of orbitals often changes a share by 10 to 60% of itself, and typically moves a centre by 0.1 eV, or by 0.3 for an early metal's d and 0.7 for a metal's p."}, "notes": ["Our DFT code projects the states on free atoms' orbitals, made orthogonal by Löwdin's method, and our own script averages over energy, so counts and shares are approximate.", "A shell's centre is the mean energy of the middle 80% of its filled states, over all its element's atoms, and its marks are the means around their 10% and 90% points. Its count includes its share of the bonds, so a formally empty shell has one too.", "Energies are from the Fermi level, and states are counted down to −12 eV, or −17 for Ga 4s, Ga 4p, As 4s and As 4p. A shell may have gaps between its marks, so its centre is a mean and needn't be a level. Weight in a distant band can pull a mark far out, and the centre too.", "Densities of states are of both spins, and are converged to about 5%, except beside narrow peaks and in dips. Those at the Fermi level are averaged over about 0.1 eV, so beside a steep edge they take in its tail.", "The rest of the states lies in shells that aren't named, such as most elements' outer s, or in no orbital, as between the atoms. Most metals' empty p shells aren't projected on, so their neighbours' counts and shares take in part of that weight."], "structure": {"cell": {"a": 3.978, "c": 6.654}, "sites": [["Pd", "4i", 0, 0.5, 0.263], ["Cu", "1a", 0, 0, 0], ["Ga", "1c", 0.5, 0.5, 0], ["As", "1b", 0, 0, 0.5]], "relaxed_in": "r²SCAN", "starting_structure": "a calculated one, made by putting other elements into a structure from the Materials Project or the Crystallography Open Database and relaxing it with the learned potential PET-OMat"}, "values": {"filled_shells": {"Pd 4d": {"electrons_per_atom": 9.2, "centre_eV": -3.63, "lower_mark_eV": -5.6, "upper_mark_eV": -1.9}, "Cu 3d": {"electrons_per_atom": 9.7, "centre_eV": -3.02, "lower_mark_eV": -4.6, "upper_mark_eV": -1.9}, "Ga 4s": {"electrons_per_atom": 1.2, "centre_eV": -7.38, "lower_mark_eV": -9.1, "upper_mark_eV": -1.7}, "Ga 4p": {"electrons_per_atom": 2.2, "centre_eV": -4.33, "lower_mark_eV": -6.8, "upper_mark_eV": -1.0}, "As 4s": {"electrons_per_atom": 1.6, "centre_eV": -12.33, "lower_mark_eV": -13.2, "upper_mark_eV": -4.6}, "As 4p": {"electrons_per_atom": 3.5, "centre_eV": -4.92, "lower_mark_eV": -6.8, "upper_mark_eV": -1.1}}, "states_at_the_fermi_level_per_eV_per_atom": 0.39, "mean_states_per_eV_per_atom_in_ranges_from_the_fermi_level": {"−1.5 to 0 eV": 0.3, "−0.3 to 0 eV": 0.29, "0 to 0.3 eV": 0.61, "0 to 1.5 eV": 0.42}, "shares_at_the_fermi_level_percent": {"Pd 4d": 40, "Ga 4p": 19, "As 4p": 18, "Cu 3d": 4, "As 4s": 3, "Ga 4s": 2, "the rest": 14}, "states_at_the_fermi_level_per_eV_per_atom_of_its_element": {"Pd 4d": 0.27, "Cu 3d": 0.11, "Ga 4s": 0.049, "Ga 4p": 0.52, "As 4s": 0.079, "As 4p": 0.49}}, "ground_state": {"method": "r²SCAN", "program": "our DFT code", "energy_above_hull_meV_per_atom": 33, "magnetic_order": "none"}, "notes_on_the_results": {"notes": ["Within 1.5 eV of the Fermi level the density of states, per eV and atom and averaged over about 0.1 eV, is highest (0.67) at +0.20 eV. It stays above half of that from −0.08 to +1.23 eV. Within 1.5 eV of the Fermi level it is lowest (0.17) at −0.60 eV."]}, "run_times": {"this_property": ["Our DFT code, r²SCAN single point with density of states (7 atoms, 486 k-points, 2,890-point k-mesh for the density of states): 30 s on 4 vCPUs (AMD EPYC)."]}}